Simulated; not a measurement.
{"formula": "C8H22Br2Si3", "space_group": "C2/c", "property": "refractive index and optical absorption", "method": {"name": "r²SCAN+rVV10 by independent particles, moved to HSE06's gap, without excitons, local fields, phonons or spin–orbit coupling", "program": "dft", "known_error": "In our tests on three crystals of molecules or rare-gas atoms the refractive index was 6 to 9% too high, partly because their relaxed cells are denser than the measured ones."}, "notes": ["Local fields, which are strong in a molecule or a molecular ion, would lower the index most along its bonds, and can halve the birefringence.", "The onsets rest on HSE06's gap, which is too narrow in such crystals, and leave out excitons, which lower a real edge and so take back much of that error, or reverse it. In our two tests, that gap lay 0.3 and 0.4 eV above the measured edge of absorption.", "Coordinates of k are in the reciprocal axes of the conventional cell.", "The remaining notes are on the crystal's structure and ground state.", "In a crystal of molecules, the gap in r²SCAN+rVV10 was typically 35 to 45% narrower than by G₀W₀ in our tests."], "structure": {"cell": {"a": 17.153, "b": 7.749, "c": 11.953, "beta": 109.41}, "sites": [["Si", "4e", 0, 0.227, 0.25], ["Si", "8f", 0.1175, 0.0543, 0.272], ["C", "8f", 0.0105, 0.3744, 0.3801], ["C", "8f", 0.0797, 0.1258, 0.6614], ["C", "8f", 0.1602, 0.034, 0.9263], ["C", "8f", 0.2, 0.1803, 0.237], ["H", "8f", 0.01, 0.3075, 0.4599], ["H", "8f", 0.037, 0.4743, 0.1411], ["H", "8f", 0.0314, 0.202, 0.679], ["H", "8f", 0.0542, 0.073, 0.5718], ["H", "8f", 0.1301, 0.213, 0.6628], ["H", "8f", 0.1136, 0.1049, 0.9517], ["H", "8f", 0.1763, 0.2465, 0.1516], ["H", "8f", 0.1846, 0.0694, 0.4907], ["H", "8f", 0.2106, 0.1238, 0.932], ["H", "8f", 0.2257, 0.2775, 0.3055], ["H", "8f", 0.2501, 0.0947, 0.2343], ["Br", "8f", 0.1171, 0.5002, 0.9279]], "relaxed_in": "r²SCAN+rVV10", "starting_structure": "a measured one from the Crystallography Open Database"}, "values": {"refractive_index_at_long_wavelengths": 1.7, "electronic_permittivity": 2.88, "refractive_index_at_589_nm": 1.73, "refractive_index_at_589_nm_by_polarisation": {"at 6° from c": 1.67, "along b": 1.72, "nearly perpendicular to the bc plane": 1.78}, "birefringence_at_long_wavelengths": 0.097, "birefringence_at_589_nm": 0.107, "abbe_number": 35, "onset_of_direct_absorption_at_1_per_μm_eV": 4.98, "onset_above_band_gap_eV": 0.07, "onset_of_direct_absorption_at_10_per_μm_eV": 5.14, "direct_absorption_at_589_nm_per_μm": 0, "efficiency_of_an_ideal_solar_cell_0.5_μm_thick_by_direct_absorption_percent": 0.0}, "ground_state": {"method": "r²SCAN+rVV10", "program": "dft", "energy_above_hull_meV_per_atom": 124, "magnetic_order": "none"}, "notes_on_the_results": {"notes": ["Every transition is moved up by 0.84 eV, which makes the least direct gap 4.94 eV, as in HSE06. The band gap in HSE06 is 4.91 eV, and without phonons nothing is absorbed between the two.", "The transition across r²SCAN+rVV10's least direct gap, at the zone-boundary point k = (0.5, 0.5, −0.5), is forbidden or nearly so: its Kane energy 2|p|²/m is under 0.01 eV. The first transition at that point whose mean Kane energy is 1 eV or more lies 1.48 eV higher.", "Some polarisation reaches 1 per μm at 4.95 eV, and at 5.11 eV all of them do, a spread of 0.16 eV. The first polarisation lies along b and the last at 24° from a, 90° apart.", "Up to 12 eV, the mean ε₂, smoothed by 0.1 eV, has 5 peaks, of which the lowest in energy and the most prominent are 0.93 at 5.3 eV, 2.0 at 6.5 eV, 1.8 at 7.0 eV and 4.5 at 9.1 eV.", "The remaining notes are on the crystal's structure and ground state.", "Its volume ends 7% smaller than in the measured structure from which it began. The calculation leaves out thermal and zero-point expansion."]}, "run_times": {"this_property": ["HSE06 single point with band energies (70 atoms, 15 k-points, bands at 5 k-points): 30 s on 32 vCPUs (AMD EPYC).", "r²SCAN+rVV10 single point with independent-particle optics (70 atoms, 30 k-points, 256 bands, k·p interpolation between the k-points): 49 s on 16 vCPUs (AMD EPYC).", "r²SCAN+rVV10 single point with independent-particle optics (70 atoms, 30 k-points, 1 k-point for the optics, 108 empty bands): 33 s on 16 vCPUs (AMD EPYC).", "Together these used 38 vCPU-minutes."]}}